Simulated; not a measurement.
{"formula": "Rb2MgZr2Te6", "space_group": "C2/m", "property": "relaxed structure and formation energy", "method": {"name": "r²SCAN+rVV10", "program": "dft"}, "notes": ["A learned potential took the relaxation's first steps, and DFT finished it. No distortion of lower symmetry was looked for, except any that an order of spins or orbitals brings, so the crystal may be unstable against one.", "The values with spin–orbit coupling rest on a further run, with no atom moved. All the others leave it out.", "The hull is built from a list of measured and predicted phases of these elements, in the same method. Most of those were relaxed by a learned potential and then loosely by DFT, which in a few left the potential's cell as it was.", "In our tests the cohesive energies of 22 transition metals missed by 0.4 eV per atom on average, and a compound carries its elements' errors in proportion.", "A label such as Te1 counts that element's sites, in the structure's order.", "The formation energy is relative to bcc Rb, hcp Mg, ω-Zr (lower in r²SCAN+rVV10 than its usual form) and trigonal Te.", "Our list of phases has no other structure of this formula, so none was compared.", "Without spin–orbit coupling, a narrow gap in r²SCAN+rVV10 of a compound of Sb, Te, Hg or Tl can be too wide as well as too narrow.", "With spin–orbit coupling a gap in r²SCAN+rVV10 is usually too narrow, so it needn't be nearer the real one than the gap without."], "caution": "Some of these results are doubtful; see the notes after them.", "structure": {"cell": {"a": 7.265, "b": 12.579, "c": 8.954, "beta": 105.5}, "sites": [["Rb", "4g", 0, 0.165, 0], ["Mg", "2c", 0, 0, 0.5], ["Zr", "4h", 0, 0.3325, 0.5], ["Te", "4i", 0.28, 0, 0.3064], ["Te", "8j", 0.2335, 0.1677, 0.6925]], "relaxed_in": "r²SCAN+rVV10", "before_relaxation": {"source": "a calculated one from the Alexandria database", "space_group": "C2/m", "cell": {"a": 7.312, "b": 12.706, "c": 9.122, "beta": 105.48}, "sites": [["Rb", "4g", 0, 0.1649, 0], ["Mg", "2c", 0, 0, 0.5], ["Zr", "4h", 0, 0.3323, 0.5], ["Te", "4i", 0.2794, 0, 0.3103], ["Te", "8j", 0.2335, 0.1685, 0.6902]]}}, "values": {"formation_energy_eV_per_atom": -1.133, "energy_above_hull_meV_per_atom": 16, "cohesive_energy_eV_per_atom": 3.9, "band_gap_eV": 0.7, "gap_is_direct": false, "least_direct_gap_eV": 1.0, "density_g_per_cm3": 4.82, "volume_Å3_per_atom": 35.84, "magnetic_order": "none", "formation_energy_with_spin_orbit_eV_per_atom": -1.126, "band_gap_with_spin_orbit_eV": 0.4, "least_direct_gap_with_spin_orbit_eV": 0.69, "dimensions_of_bonding": 3, "is_polar": false, "nearest_neighbours_Å": {"Zr–Te": 2.92, "Mg–Te": 2.96, "Rb–Te": 3.59}, "neighbours": {"Rb": "6 Te (2 at 3.59 and 4 at 3.60 Å)", "Mg": "6 Te (4 at 2.96 and 2 at 3.00 Å) [MgTe₆ octahedron]", "Zr": "6 Te (4 at 2.92 and 2 at 2.93 Å) [ZrTe₆ octahedron]", "Te1": "2 Zr at 2.92 Å, 1 Mg at 3.00 Å and 2 Rb at 3.60 Å", "Te2": "2 Zr at 2.92 and 2.93 Å, 1 Mg at 2.96 Å and 2 Rb at 3.59 and 3.60 Å"}, "lowest_mixture_of_other_formulas": [{"formula": "ZrTe2", "space_group": "P-3m1", "share_of_atoms": 0.364, "formation_energy_eV_per_atom": -1.057, "structure_is_from": "the Materials Project"}, {"formula": "Rb2ZrTe3", "space_group": "P2_1/c", "share_of_atoms": 0.364, "formation_energy_eV_per_atom": -1.218, "structure_is_from": "the Materials Project"}, {"formula": "Rb2Mg3Te4", "space_group": "Ibam", "share_of_atoms": 0.273, "formation_energy_eV_per_atom": -1.181, "structure_is_by_analogy": true}], "energy_above_that_mixture_meV_per_atom": 16}, "notes_on_the_results": {"notes": ["With a gap as narrow as this crystal's, r²SCAN+rVV10 can put the wrong valley lowest, as it does in Ge.", "Through its 6 Te, Mg shares edges with 6 Zr. Through its 6 Te, Zr shares edges with 3 Mg and 3 Zr. That count leaves out Rb.", "No moments survive from a start with parallel spins.", "The band gap is indirect, from Γ to the zone-boundary point k = (0, 1, 0). The least direct gap lies at Γ. Here k is in the reciprocal axes of the conventional cell."], "on_the_method": {"known_error": "On compounds with a large volume per atom in our tests, it missed measured formation enthalpies by 0.06 eV per atom and volumes by 1.7% on average. Its competing phases and elements may have used any of our builds. Put on one zero, their energies agreed within 0.13 meV per atom in nine of ten, but about one magnetic run in fifty ended in another state."}}, "run_times": {"relaxation_and_ground_state": ["The learned potential PET-MAD, first guess at the structure, which DFT may not use (11 atoms): 8 s on 4 vCPUs (AMD EPYC).", "r²SCAN+rVV10 single point, 2 runs (11 atoms): 14 s (30 k-points) and 27 s (24 k-points, spin-polarised) on 4 vCPUs (Intel Xeon).", "r²SCAN+rVV10 single point (11 atoms, 128 k-points): 8 s on 16 vCPUs (Intel Xeon).", "r²SCAN+rVV10 relaxation, 2 runs (11 atoms): 10 s (100 k-points, 2 steps) and 14 s (48 k-points, 5 steps) on 16 vCPUs (Intel Xeon).", "r²SCAN+rVV10 single point with band energies, 2 runs (11 atoms, 63 k-points): 13 s (bands at 105 k-points) and 16 s (bands at 17 k-points) on 16 vCPUs (Intel Xeon).", "r²SCAN+rVV10+SOC single point with band energies, 2 runs (11 atoms, 30 k-points): 21 s (bands at 10 k-points) and 42 s (with a search for the band edges over many further k-points) on 16 vCPUs (Intel Xeon).", "Together these used 36 vCPU-minutes."]}}